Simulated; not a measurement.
{"material": "amorphous Si₈₅Al₁₅ oxide", "family": "silicate glasses and oxynitrides", "design": {"base": "Si", "second": "Al", "second_percent": 15, "third": null, "third_percent": 0, "fourth": null, "fourth_percent": 0, "nitrogen": 0}, "nominal_atomic_percent": {"Al": 5.13, "O": 65.81, "Si": 29.06}, "method": "One cell of this glass, which learned potentials quenched from the melt and DFT then relaxed. One cell's values scatter about the glass's. Springs kept the hot anions from pairing. So fast a quench leaves more disorder than a real glass has, and the composition may really crystallise or unmix. VASP then calculated the cells in r²SCAN+rVV10 at one k-point, without spin. A learned potential proposes how the ions follow a strain or a field, and directions in which it slides are pinned. That can leave one cell's modulus a fifth too high. The moduli are Voigt's averages, an upper bound. Neighbours are counted within 1.32 times the cation's usual distance to its three nearest anions, and their means are over the cations. The mean bond length averages each kind of bond's median. The formation energy is from the elements' crystals and molecules, with no correction. The electrons' responses are plain r²SCAN's. The spectrum is of independent electrons on a finer mesh, with the empty bands raised by HSE06's shift. Tauc's line is fitted where α is 30,000 to 200,000 per cm, and no gap is given where it ends well below the cells' lowest transitions. The index is at 633 nm, from ε∞ in a finite field, with that spectrum's dispersion.", "check_against_measurements": {"summary": "Against measurements on dense films and bulk glasses of oxides and oxynitrides, this method's mean error, and its root-mean-square error in a change, were: density 1% low and 5% (45 cases); Young's modulus 18% low and 21% (29 cases); index 1% high and 3% (34 cases); dielectric constant κ 3% low and 37% (76 cases); Tauc gap 13% low and 23% (31 cases, and 1 with no value). Over amorphous materials of all sorts, they were 1% high and 2% for 50 bond lengths, and 1% high and 13% for 53 coordination numbers. No formation energy or thermal conductivity was compared.", "properties": {"density": {"bar": "met", "least_change_taken_as_resolved": "12%"}, "Young's modulus": {"bar": "missed, with an error in a change of 21% (23% among films), against a bar of 11% and 64% for predicting no change", "least_change_taken_as_resolved": "26%"}, "refractive index": {"bar": "missed, with an error in a change of 4.1% among films, against a bar of 3.5% and 19% for predicting no change", "least_change_taken_as_resolved": "7%"}, "dielectric constant κ": {"bar": "missed, with an error in a change of 37% (45% among films), against a bar of 15% and 90% for predicting no change", "least_change_taken_as_resolved": "57%"}, "Tauc gap": {"bar": "missed, with an error in a change of 23%, against a bar of 9% and 39% for predicting no change", "least_change_taken_as_resolved": "26%"}, "mean bond length": {"bar": "missed, with an error in a change of 2.7% among films, against a bar of 2% and 22% for predicting no change", "least_change_taken_as_resolved": "4%"}, "mean coordination number": {"bar": "missed, with an error in a change of 13% (15% among films), against a bar of 10% and 69% for predicting no change", "least_change_taken_as_resolved": "17%"}}}, "atoms_in_the_cell": {"Al": 6, "O": 67, "Si": 29}, "density_g_per_cm3": 2.346, "youngs_modulus_gpa": 67.082, "mean_coordination": 4.029, "mean_bond_length_angstrom": 1.643, "formation_energy_ev_per_atom": -2.986, "static_dielectric_constant": 4.341, "refractive_index": 1.495, "tauc_gap_ev": 7.079, "bulk_modulus_gpa": 34.581, "shear_modulus_gpa": 28.505, "electronic_dielectric_constant": 2.212, "hse06_gap_between_levels_at_gamma_ev": 6.002, "failures": [], "structure_from_the_learned_potential": {"cubic_cell_side_angstrom": 11.38, "positions_angstrom": {"Al": [[3.091, 8.69, 2.623], [5.843, 10.218, 1.391], [4.794, 10.642, 10.107], [1.031, 3.083, 1.007], [6.771, 8.147, 11.187], [9.315, 0.069, 10.66]], "O": [[11.168, 0.516, 6.886], [10.954, 0.24, 11.377], [3.505, 9.988, 9.188], [8.877, 9.814, 10.823], [1.497, 1.592, 4.3], [5.618, 0.434, 9.18], [4.269, 6.102, 4.462], [1.276, 10.529, 5.148], [4.278, 11.37, 0.339], [1.262, 9.372, 10.38], [1.273, 9.886, 7.737], [10.961, 8.738, 3.435], [11.148, 6.118, 7.286], [2.536, 8.066, 4.164], [8.871, 7.195, 2.75], [1.425, 4.688, 0.773], [0.271, 2.634, 10.771], [5.866, 3.673, 3.24], [1.5, 7.301, 0.626], [8.964, 1.924, 6.746], [7.124, 8.832, 1.515], [4.157, 2.268, 10.39], [5.875, 9.664, 11.038], [4.358, 2.352, 1.609], [1.783, 9.904, 2.462], [1.988, 5.884, 5.655], [8.114, 1.139, 11.324], [5.583, 10.141, 5.179], [11.111, 6.326, 2.105], [10.342, 2.322, 4.578], [6.827, 3.275, 0.816], [6.143, 0.014, 2.72], [9.08, 3.434, 10.55], [9.553, 4.454, 6.006], [11.055, 0.029, 3.302], [1.229, 7.008, 9.348], [8.977, 7.124, 6.433], [9.606, 8.723, 8.495], [4.701, 2.563, 7.91], [11.066, 4.931, 9.634], [3.771, 7.342, 1.776], [3.065, 3.559, 6.142], [6.255, 4.889, 5.588], [4.631, 9.565, 2.649], [9.497, 0.408, 8.946], [4.698, 4.885, 1.303], [10.573, 7.795, 10.783], [8.003, 7.507, 10.195], [2.064, 1.57, 0.523], [6.273, 6.622, 2.537], [3.653, 0.09, 4.013], [7.761, 9.367, 6.577], [2.05, 5.764, 3.007], [6.7, 2.779, 9.663], [7.288, 8.593, 4.114], [3.123, 0.991, 6.339], [10.708, 2.661, 8.431], [1.581, 0.416, 9.563], [4.223, 5.76, 7.05], [5.627, 6.903, 11.367], [10.654, 6.419, 4.64], [10.453, 9.412, 6.206], [7.801, 2.967, 4.72], [0.101, 2.487, 2.272], [1.903, 4.854, 8.097], [5.861, 7.564, 6.058], [5.291, 2.356, 5.4]], "Si": [[7.375, 7.775, 2.744], [5.49, 3.548, 1.701], [2.438, 0.483, 4.968], [5.052, 6.465, 1.402], [0.812, 1.018, 10.827], [0.634, 5.73, 8.583], [0.016, 1.62, 3.598], [10.04, 1.318, 7.782], [1.247, 6.026, 1.626], [2.797, 5.023, 6.768], [6.602, 8.905, 5.528], [5.342, 1.995, 9.267], [10.085, 5.981, 6.085], [2.689, 6.48, 4.308], [10.507, 3.449, 9.816], [9.272, 8.461, 10.072], [10.396, 7.192, 3.245], [4.069, 2.343, 6.464], [9.184, 2.948, 5.511], [5.202, 6.111, 5.79], [0.525, 10.032, 3.415], [5.082, 10.741, 3.747], [1.943, 10.216, 9.185], [0.79, 7.853, 10.66], [9.175, 8.652, 6.956], [0.287, 10.399, 6.583], [7.682, 2.634, 10.964], [6.285, 3.484, 4.754], [3.774, 1.519, 0.38]]}}, "structure_relaxed_by_dft": {"cubic_cell_side_angstrom": 11.318, "positions_angstrom": {"Al": [[3.079, 8.666, 2.571], [5.827, 10.197, 1.334], [4.808, 10.587, 9.997], [1.052, 3.063, 0.993], [6.751, 8.101, 11.088], [9.23, 0.037, 10.604]], "O": [[11.096, 0.502, 6.837], [10.865, 0.23, 11.307], [3.506, 9.926, 9.11], [8.827, 9.709, 10.783], [1.49, 1.6, 4.233], [5.576, 0.476, 9.07], [4.269, 6.146, 4.505], [1.275, 10.481, 5.082], [4.308, 11.287, 0.332], [1.263, 9.323, 10.318], [1.282, 9.81, 7.663], [10.929, 8.67, 3.368], [11.073, 6.101, 7.274], [2.518, 8.08, 4.126], [8.833, 7.145, 2.707], [1.517, 4.652, 0.78], [0.291, 2.614, 10.706], [5.747, 3.719, 3.268], [1.512, 7.281, 0.663], [8.87, 1.893, 6.702], [7.069, 8.771, 1.495], [4.112, 2.253, 10.362], [5.912, 9.637, 10.915], [4.315, 2.311, 1.649], [1.784, 9.882, 2.384], [1.983, 5.931, 5.682], [8.0, 1.081, 11.261], [5.557, 10.099, 5.143], [11.07, 6.226, 2.091], [10.283, 2.312, 4.559], [6.787, 3.229, 0.88], [6.146, 0.035, 2.683], [9.03, 3.374, 10.545], [9.491, 4.423, 6.0], [10.974, 0.031, 3.263], [1.265, 6.943, 9.319], [8.9, 7.081, 6.399], [9.589, 8.674, 8.444], [4.607, 2.633, 7.891], [10.981, 4.904, 9.611], [3.757, 7.287, 1.782], [3.046, 3.575, 6.044], [6.228, 4.879, 5.616], [4.616, 9.537, 2.602], [9.413, 0.382, 8.897], [4.649, 4.835, 1.23], [10.535, 7.713, 10.733], [7.976, 7.406, 10.116], [2.047, 1.514, 0.539], [6.257, 6.525, 2.46], [3.653, 0.127, 3.972], [7.743, 9.362, 6.533], [2.061, 5.732, 3.047], [6.638, 2.809, 9.642], [7.203, 8.464, 4.107], [3.08, 1.0, 6.311], [10.624, 2.635, 8.386], [1.569, 0.413, 9.485], [4.195, 5.722, 7.09], [5.563, 6.894, 11.247], [10.601, 6.386, 4.623], [10.412, 9.332, 6.131], [7.751, 2.975, 4.655], [0.065, 2.494, 2.227], [1.86, 4.764, 8.062], [5.835, 7.558, 6.14], [5.28, 2.332, 5.407]], "Si": [[7.329, 7.7, 2.71], [5.429, 3.525, 1.725], [2.427, 0.499, 4.918], [5.017, 6.412, 1.342], [0.802, 0.99, 10.764], [0.624, 5.682, 8.558], [11.315, 1.623, 3.553], [9.957, 1.29, 7.731], [1.29, 5.979, 1.642], [2.771, 5.002, 6.754], [6.565, 8.867, 5.52], [5.284, 2.033, 9.216], [10.022, 5.947, 6.063], [2.687, 6.499, 4.326], [10.437, 3.414, 9.777], [9.241, 8.371, 10.012], [10.355, 7.127, 3.209], [4.025, 2.354, 6.431], [9.116, 2.929, 5.479], [5.183, 6.104, 5.848], [0.527, 9.984, 3.349], [5.076, 10.705, 3.705], [1.943, 10.152, 9.109], [0.814, 7.801, 10.618], [9.138, 8.608, 6.909], [0.296, 10.332, 6.514], [7.614, 2.602, 10.939], [6.238, 3.489, 4.756], [3.751, 1.484, 0.408]]}}, "run_times": ["melt and quench on the learned potential PET-MAD-S 1.6 (with VASP's single points, to correct its pressure), 4 runs (97 to 102 atoms): 5,007 to 5,556 s each on 4 vCPUs (AMD EPYC).", "r²SCAN+rVV10 relaxation in VASP, 6 runs (97 to 102 atoms): 191 to 400 s each on 16 vCPUs (AMD EPYC, Intel Xeon).", "r²SCAN response to a field in VASP, 4 runs (97 to 102 atoms): 709 to 927 s each on 16 vCPUs (AMD EPYC, Intel Xeon).", "r²SCAN+rVV10 force constants in VASP, 4 runs (97 to 102 atoms): 413 to 784 s each on 16 vCPUs (AMD EPYC, Intel Xeon).", "r²SCAN+rVV10 elastic constants in VASP, 6 runs (97 to 102 atoms): 454 to 1,148 s each on 16 vCPUs (AMD EPYC, Intel Xeon).", "HSE06 levels in VASP, 4 runs (97 to 102 atoms): 81 to 132 s each on 16 vCPUs (AMD EPYC, Intel Xeon).", "r²SCAN optical spectrum in VASP, 4 runs (97 to 102 atoms): 403 to 768 s each on 16 vCPUs (AMD EPYC, Intel Xeon).", "r²SCAN response to a field in VASP (again, by damped steps, as the Born charges had missed their sum rule) (97 atoms): 1,264 s on 16 vCPUs (AMD EPYC).", "melt and quench on the learned potential PET-MAD-S 1.6, 2 runs (102 atoms): 7,763 to 7,839 s each on 4 vCPUs (AMD EPYC)."]}